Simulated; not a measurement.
{"formula": "Fe3Co", "space_group": "Cmcm", "property": "magnetic ground state among collinear orders", "method": {"name": "r²SCAN", "program": "dft", "known_error": "On metals of V to Ni other than oxides and halides in our tests, it told rightly whether a magnet has a net moment or is an antiferromagnet in 82 of 96, made strong magnets' net moments 14% too large on average, and gave moments to 13 of 22 that have no magnetic order. Its competing phases and elements may have used one too. Put on one zero, their energies agreed within 0.13 meV per atom in nine of ten, but about one magnetic run in fifty ended in another state."}, "notes": ["The moments are spins alone, and a site's is that within a sphere whose radius is about 0.4 of its atom's shortest bond.", "A label such as Fe1 counts that element's sites, in the structure's order.", "Moments that are too large can reverse the polarisation's sign, as they do in iron.", "r²SCAN puts the magnetic metals Cr, Fe and Co too low in energy beside many of their compounds, so one that has been made can seem unstable, most of all where that element is among its competing phases.", "In our tests r²SCAN made most magnetic metals' net moments too large, a few by over half. A weak moment can be several times too large, and even a large one may not be real."], "caution": "Some of these results are doubtful; see the notes after them.", "structure": {"cell": {"a": 5.696, "b": 8.019, "c": 4.012}, "sites": [["Fe", "4c", 0, 0.1221, 0.25], ["Fe", "8g", 0.2477, 0.3746, 0.25], ["Co", "4c", 0, 0.6261, 0.25]], "relaxed_in": "r²SCAN", "starting_structure": "a calculated one from the Alexandria database"}, "values": {"magnetic_order": "ferromagnetic", "kind_of_order_is_decided_in_this_method": true, "net_moment_μB_per_formula_unit": 9.76, "magnetisation_T": 2.48, "site_moments_μB": {"Fe1": 2.68, "Fe2": 2.87, "Co": 1.92}, "spin_polarisation_at_fermi_level_percent": -16, "list_of_orders": [{"order": "parallel spins", "energy_meV_per_magnetic_atom": 0}, {"order": "spins opposed in none of the Fe1–Fe2 pairs at 2.45 Å, 1/4 of the Co–Fe2 pairs at 2.46 Å and half of the Fe1–Fe1 pairs at 2.80 Å", "energy_meV_per_magnetic_atom": 234}, {"order": "spins opposed in none of the Fe1–Fe2 pairs at 2.45 Å, 1/4 of the Co–Fe2 pairs at 2.46 Å and none of the Fe1–Fe1 pairs at 2.80 Å", "energy_meV_per_magnetic_atom": 235}, {"order": "spins opposed in all of the Fe1–Fe2 pairs at 2.45 Å, 1/4 of the Co–Fe2 pairs at 2.46 Å and all of the Fe1–Fe1 pairs at 2.80 Å", "energy_meV_per_magnetic_atom": 239}, {"order": "Co opposed to Fe (spins opposed in none of the Fe1–Fe2 pairs at 2.45 Å, all of the Co–Fe2 pairs at 2.46 Å and none of the Fe1–Fe1 pairs at 2.80 Å) (1.1 μB on Co)", "energy_meV_per_magnetic_atom": 436}]}, "measured": ["Measured on Fe3Co (phase not stated): saturation magnetisation 2.504 T (298 K).", "Measured on Fe0.75Co0.25 (alloy, Im-3m): saturation moment per atom 2.45 μB (magnetization)."], "ground_state": {"method": "r²SCAN", "program": "dft", "energy_above_hull_meV_per_atom": 6}, "notes_on_the_results": {"notes": ["By their coarse meshes of k-points, the list's energies can be several meV off.", "The polarisation is averaged over about 0.1 eV, and is negative since it favours the minority spin.", "This is the lowest state found from 26 collinear starts. The list's distances and energies, per Fe or Co atom, are from rougher runs with fewer k-points, on the structure relaxed from parallel spins. With the two compared states relaxed and with the full k-points, the best other state lies 222 meV per Fe or Co atom higher. The list leaves out further states, from +366 up."]}}